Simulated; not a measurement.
{"stack_from_the_bottom_up": "Mo-terminated Mo3Si(001) | 4 atomic planes of Ru(0001) | Mo-terminated Mo3Si(001)", "subject": "The electrical resistance and the adhesion of a thin crystalline layer between two conductors, as at the floor of a via in a chip's wiring.", "series": ["Conductors on both sides of 4 atomic planes of Ru(0001) (what changes is the conductor, and with it the match of the lattices)", "Liners between two crystals of Mo-terminated Mo3Si(001) (what changes is the liner, which is one sheet, a film of about 1 nm, or a few such films)"], "method": {"structure": "Plane-wave PAW r²SCAN in our DFT code, at 0 K, with a smooth cutoff centred on 450 eV and no spin–orbit coupling. The slab has 212 atoms and 95 Å², with vacuum beyond it and a dipole correction. Its crystals share one plane lattice, at which each bulk was relaxed along the normal. Each lead's outer planes keep that bulk's spacing, and the upper ones move as one block. The rest was relaxed with 10 k-points in the plane and 0.2 eV of Gaussian smearing, without spin.", "search": "The learned potentials PET-MAD-XS and PET-MAD proposed forms, in 405 relaxations and short anneals. Those varied each crystal's translation and twin, and the number of each lead's atoms at its face (by whole formula units), which come from or go to its bulk. 2 of 2 independent searches ended within 0.01 J/m² of PET-MAD's lowest. r²SCAN relaxed 5 forms, and a further search followed. It held a compound lead's face at a fixed, higher count of atoms, in 2 separate runs on the same potentials, with 165 relaxations and anneals in all. Added atoms could reach further out by their own volume, but forms whose first layers mixed were set aside. Searches like the first, with that room, went on from its lowest forms for 360 more. r²SCAN relaxed 11 new forms, and the lowest of all that kept both leads' crystals whole is given. The faces, their terminations and orientation, and the repeat were chosen, and not searched. The interfaces were kept sharp, so mixing and reaction weren't tried.", "resistance": "Landauer transmission at zero bias between two semi-infinite perfect crystals, from plane-wave PAW DFT in our DFT code, in r²SCAN, PBEsol and LAK (the meta-GGA of Lebeda, Aschebrock and Kümmel), all on one structure. The junction's potential comes from a slab of 396 atoms, with about 15 Å or more of each crystal, k-points that span 38 Å or more, a Gaussian smearing of 0.1 eV and no search for lower electronic states. Each crystal's potential comes from a bulk run of its own. The plane waves fade out smoothly around 450 eV in r²SCAN, 360 eV in PBEsol and 570 eV in LAK. The conductance per area, G, is averaged over the electrons' energies at 300 K, with the atoms at rest, and is summed over 52 inequivalent k-points in r²SCAN, on a fixed mesh of 10×10. With G₁ and G₂ the perfect crystals' ballistic conductances, the specific resistance is 1/G − (1/G₁ + 1/G₂)/2, a formula that takes the arriving electrons' directions to be randomised. 1 fΩ m² is 10⁻¹⁵ Ω m².", "adhesion": "The work of adhesion parts two materials. A bare lead is left with a perfect, pure face, for which any atoms come from or go to its bulk, and a film stays on its other side. The stack has the same layers from both ends, so only its upper side was parted. Each half keeps the stack's plane lattice, and was shaken and relaxed by r²SCAN, with no search for reconstructions. The energies are single points with 20 k-points and 0.15 eV of smearing, extrapolated to none, each with a search for lower electronic states, which tries other magnetic orders in r²SCAN only. PBEsol and RPBE use r²SCAN's structures, scaled evenly to their own mean volume of the two leads."}, "checks_and_errors": {"resistance": "This method missed its lab check. On sharp joins of 27 pairs of elemental metals, the main method differed from the resistances measured in cold, mostly sputtered multilayers by a factor of 1.8 on average, with 16 too high, and several off by over threefold. A magnet counted by a quarter of the sum of its two spins' resistances. Without the 4 pairs that mix most in those samples the mean factor was 1.6. Where two pairs' measurements differ by over 75%, it ordered them rightly 83% of the time. Through a layer of h-BN it was many orders of magnitude under the one measurement, whose transferred sheet may not have been in clean contact. We found no usable measurement for a conducting liner, a residue or a compound's join. As a second code, SIESTA with TBtrans repeated 88 of our smaller junctions in PBEsol, on the same structures and by the same formula. Of those, 53 had a liner or residue, and 81 were drawn at random. It gave no result on 2 more. It hadn't finished 2 more. Our DFT code's whole resistance differed from SIESTA's by a median 1.9%, and by at most 17%.", "adhesion": "Works of adhesion missed our lab check, on 12 similar pairs, nearly all with Cu. Clean cells at 0 K differed from the measurements, most of which were made hot, by 99% of their size on average (10 too high).", "our_tests_of_these_stacks": "In 12 stacks, longer leads with refined k-points moved the resistance by under 4%, but by 9% through graphene. In eight, denser k-points moved the work by under 1%. Relaxing 4 Å more of each lead moved the work by up to 3%, and the resistance by up to 4% in six joins and by 5, 9 and 21% through three crystalline films. In 11 such stacks drawn at random, a search of twice the effort from another seed found a form over 0.01 J/m² lower once, by 0.08 J/m². The match matters more: Mo(001) | TiN(001) | Mo(001) had about three times the resistance and twice the adhesion with Mo[100] along TiN[110], atom for atom, as with their cube axes aligned, at 8:9 cells. ", "limits": "The film has no vacancies or grain boundaries, and its atoms are at rest, so it lacks a real film's own resistivity, and its resistance needn't rise with its thickness. A real liner is often amorphous, off its formula or oxidised. A small repeat has no widely spaced misfit dislocations, and fixes the crystals' orientation and strain."}, "layers_in_r²SCAN": {"lower Mo3Si": {"crystal": "A15", "surface_cells": 4, "principal_strains_in_the_plane_percent": [0.6, -0.7], "strain_along_the_normal_percent": 0.0}, "Ru": {"crystal": "hcp", "surface_cells": 15, "principal_strains_in_the_plane_percent": [1.4, -1.1], "height_from_its_lowest_atom_to_its_highest_A": 6.67, "mean_and_largest_distance_of_an_atom_from_its_crystal's_site_A": [0.06, 0.17], "least_angle_between_its_closest_rows_and_those_of_the_crystal_below_deg": 14}, "upper Mo3Si": {"crystal": "A15", "surface_cells": 4, "principal_strains_in_the_plane_percent": [0.6, -0.7], "strain_along_the_normal_percent": 0.0, "least_angle_between_its_closest_rows_and_those_of_the_crystal_below_deg": 14}, "atoms_added_to_the_lower_and_the_upper_lead's_perfect_face": [8, 8]}, "resistance": {"by_method": {"r²SCAN": {"specific_resistance_fOhm_m2": 2.19, "conductance_per_fOhm_m2": 0.2918, "perfect_crystal's_ballistic_conductance_per_fOhm_m2": 0.806, "percent_of_channels_reflected": 63.8, "change_in_the_resistance_on_every_other_k_point_percent": -4.3}, "PBEsol": {"specific_resistance_fOhm_m2": 2.17, "conductance_per_fOhm_m2": 0.292, "perfect_crystal's_ballistic_conductance_per_fOhm_m2": 0.794, "percent_of_channels_reflected": 63.2, "change_in_the_resistance_on_every_other_k_point_percent": -3.2}, "LAK": {"specific_resistance_fOhm_m2": 2.21, "conductance_per_fOhm_m2": 0.2914, "perfect_crystal's_ballistic_conductance_per_fOhm_m2": 0.817, "percent_of_channels_reflected": 64.3, "change_in_the_resistance_on_every_other_k_point_percent": -4.6}}, "range_across_methods_as_percent_of_their_mean": 1.9, "what_it_adds_to_a_via_of_10_by_10_nm_in_r²SCAN_ohm": 21.9}, "adhesion": {"Ru | upper Mo3Si": {"work_of_adhesion_J_m2": {"r²SCAN": 3.96, "PBEsol": 4.24, "RPBE": 3.36}, "work_functions_of_the_parted_faces_in_r²SCAN_eV": {"lower half": 4.99, "upper half": 4.03}}}, "other_low_forms": [{"r²SCAN_energy_over_the_given_form_J_m2": 0.023, "r²SCAN_specific_resistance_fOhm_m2": 2.27, "doubts": ["Some of these results are doubtful; see the notes after them."], "notes_on_the_results": {"doubts": ["In r²SCAN: a crystal's potential in the slab strays from its bulk's by over 0.15 eV somewhere, so the slab may be too short."]}}], "with_copper_for_comparison": {"Cu(111) | 4 atomic planes of Ru(0001) | Cu(111)": {"specific_resistance_fOhm_m2": {"r²SCAN": 1.09, "PBEsol": 1.11, "LAK": 1.06}, "work_of_adhesion_J_m2": {"r²SCAN": 3.29, "PBEsol": 3.53, "RPBE": 2.54}}}, "bonds_and_charges_in_r²SCAN": {"lower Mo3Si | Ru": {"spacing_of_the_two_first_layers_A": 2.2, "their_ranges_of_heights_A": [0.85, 0.28], "pairs_of_the_two_materials": {"Si-Ru": {"shortest_A": 2.35, "within_3.07_A": {"per_nm2": 6.3, "mean_A": 2.53}}, "Mo-Ru": {"shortest_A": 2.37, "within_3.48_A": {"per_nm2": 34.6, "mean_A": 2.82}}}, "atoms_at_the_interface": {"lower Mo3Si": {"Mo": {"atoms": 10, "mean_bader_charge_e": 0.39}, "Si": {"atoms": 2, "mean_bader_charge_e": -0.19}}, "Ru": {"Ru": {"atoms": 15, "mean_bader_charge_e": -0.2}}}}, "Ru | upper Mo3Si": {"spacing_of_the_two_first_layers_A": 2.2, "their_ranges_of_heights_A": [0.28, 0.85], "pairs_of_the_two_materials": {"Ru-Si": {"shortest_A": 2.34, "within_3.07_A": {"per_nm2": 6.3, "mean_A": 2.53}}, "Ru-Mo": {"shortest_A": 2.37, "within_3.48_A": {"per_nm2": 34.6, "mean_A": 2.82}}}, "atoms_at_the_interface": {"Ru": {"Ru": {"atoms": 15, "mean_bader_charge_e": -0.2}}, "upper Mo3Si": {"Mo": {"atoms": 10, "mean_bader_charge_e": 0.39}, "Si": {"atoms": 2, "mean_bader_charge_e": -0.19}}}}, "the leads' deeper relaxed planes": {"lower Mo3Si": {"Si": {"atoms": 8, "mean_bader_charge_e": -0.61}, "Mo": {"atoms": 24, "mean_bader_charge_e": 0.19}}, "upper Mo3Si": {"Si": {"atoms": 8, "mean_bader_charge_e": -0.61}, "Mo": {"atoms": 24, "mean_bader_charge_e": 0.19}}}, "net_bader_charge_e_per_nm2": {"lower Mo3Si": 2.9, "Ru": -5.8, "upper Mo3Si": 2.9}}, "notes": ["The given form has 8 atoms added to each lead's perfect face. That takes diffusion, so a real interface needn't reach it. ", "The lower Mo3Si is Mo-terminated as cut and when bare, but here its first layer is 10 Mo + 2 Si.", "The upper Mo3Si is Mo-terminated as cut and when bare, but here its first layer is 10 Mo + 2 Si.", "In r²SCAN, PBEsol and LAK: a crystal's potential in the slab strays from its bulk's by over 0.15 eV somewhere, so the slab may be too short.", "The first layer of a lead with added atoms, whose spacing is given, ends at the widest gap in height that begins within 1 Å of its outermost atom."], "structure": {"about": "The relaxed slab. Its first 32 atoms and its next 32 are perfect crystal, which the lower and the upper lead continue.", "cell_A": [[9.762, 0.0, 0.0], [-0.125, 9.7596, 0.0], [0.0, 0.0, 43.0]], "atoms_A": [["Mo", 4.974, 3.848, 10.165], ["Mo", 4.912, 8.728, 10.165], ["Mo", 0.093, 3.848, 10.165], ["Mo", 0.031, 8.728, 10.165], ["Mo", 7.415, 3.846, 10.165], ["Mo", 7.352, 8.725, 10.165], ["Mo", 2.534, 3.846, 10.165], ["Mo", 2.471, 8.725, 10.165], ["Si", 6.163, 6.287, 10.165], ["Si", 6.226, 1.407, 10.165], ["Si", 1.282, 6.287, 10.165], ["Si", 1.345, 1.407, 10.165], ["Mo", 3.723, 6.287, 8.943], ["Mo", 3.785, 1.407, 8.943], ["Mo", 8.604, 6.287, 8.943], ["Mo", 8.666, 1.407, 8.943], ["Mo", 6.178, 5.067, 7.722], ["Mo", 6.24, 0.187, 7.722], ["Mo", 1.297, 5.067, 7.722], ["Mo", 1.359, 0.187, 7.722], ["Mo", 6.149, 7.507, 7.722], ["Mo", 6.211, 2.627, 7.722], ["Mo", 1.268, 7.507, 7.722], ["Mo", 1.33, 2.627, 7.722], ["Si", 3.754, 3.847, 7.722], ["Si", 3.691, 8.727, 7.722], ["Si", 8.635, 3.847, 7.722], ["Si", 8.572, 8.727, 7.722], ["Mo", 3.723, 6.287, 6.5], ["Mo", 3.785, 1.407, 6.5], ["Mo", 8.604, 6.287, 6.5], ["Mo", 8.666, 1.407, 6.5], ["Si", 5.954, 9.124, 34.71], ["Si", 6.017, 4.244, 34.71], ["Si", 1.073, 9.124, 34.71], ["Si", 1.136, 4.244, 34.71], ["Mo", 7.206, 6.683, 34.71], ["Mo", 7.268, 1.803, 34.71], ["Mo", 2.325, 6.683, 34.71], ["Mo", 2.387, 1.803, 34.71], ["Mo", 4.765, 6.685, 34.71], ["Mo", 4.828, 1.806, 34.71], ["Mo", 9.646, 6.685, 34.71], ["Mo", 9.709, 1.806, 34.71], ["Mo", 3.514, 9.124, 35.932], ["Mo", 3.576, 4.244, 35.932], ["Mo", 8.395, 9.124, 35.932], ["Mo", 8.457, 4.244, 35.932], ["Si", 3.545, 6.684, 37.153], ["Si", 3.608, 1.804, 37.153], ["Si", 8.426, 6.684, 37.153], ["Si", 8.488, 1.804, 37.153], ["Mo", 6.065, 0.585, 37.153], ["Mo", 6.002, 5.464, 37.153], ["Mo", 1.184, 0.585, 37.153], ["Mo", 1.121, 5.464, 37.153], ["Mo", 5.969, 7.904, 37.153], ["Mo", 6.031, 3.024, 37.153], ["Mo", 1.088, 7.904, 37.153], ["Mo", 1.15, 3.024, 37.153], ["Mo", 3.514, 9.124, 38.375], ["Mo", 3.576, 4.244, 38.375], ["Mo", 8.395, 9.124, 38.375], ["Mo", 8.457, 4.244, 38.375], ["Ru", 3.19, 7.536, 19.276], ["Ru", 5.801, 6.954, 19.151], ["Ru", 8.431, 6.291, 19.222], ["Ru", 1.309, 5.652, 19.215], ["Ru", 3.89, 5.055, 19.317], ["Ru", 6.502, 4.326, 19.274], ["Ru", 9.086, 3.647, 19.101], ["Ru", 2.083, 3.094, 19.378], ["Ru", 4.597, 2.382, 19.235], ["Ru", 7.233, 1.695, 19.257], ["Ru", 0.025, 1.077, 19.203], ["Ru", 2.738, 0.489, 19.257], ["Ru", 5.121, 9.592, 19.354], ["Ru", 7.797, 8.939, 19.237], ["Ru", 0.581, 8.191, 19.23], ["Ru", 1.702, 7.15, 21.392], ["Ru", 4.36, 6.536, 21.388], ["Ru", 6.939, 5.89, 21.376], ["Ru", 9.558, 5.191, 21.299], ["Ru", 2.393, 4.589, 21.43], ["Ru", 5.01, 3.909, 21.399], ["Ru", 7.638, 3.252, 21.376], ["Ru", 0.478, 2.606, 21.341], ["Ru", 3.104, 1.936, 21.444], ["Ru", 5.7, 1.312, 21.41], ["Ru", 8.335, 0.647, 21.398], ["Ru", 1.179, 0.006, 21.349], ["Ru", 3.623, 9.107, 21.424], ["Ru", 6.269, 8.45, 21.354], ["Ru", 8.883, 7.818, 21.387], ["Ru", 3.228, 7.597, 23.488], ["Ru", 5.842, 6.965, 23.519], ["Ru", 8.488, 6.308, 23.449], ["Ru", 1.295, 5.65, 23.525], ["Ru", 3.902, 5.009, 23.476], ["Ru", 6.536, 4.343, 23.463], ["Ru", 9.132, 3.72, 23.429], ["Ru", 1.995, 3.049, 23.532], ["Ru", 4.597, 2.404, 23.496], ["Ru", 7.226, 1.748, 23.475], ["Ru", 0.081, 1.067, 23.445], ["Ru", 2.678, 0.464, 23.575], ["Ru", 5.172, 9.525, 23.497], ["Ru", 7.751, 8.879, 23.485], ["Ru", 0.647, 8.266, 23.482], ["Ru", 1.767, 7.224, 25.645], ["Ru", 4.315, 6.476, 25.637], ["Ru", 6.99, 5.824, 25.518], ["Ru", 9.498, 5.168, 25.617], ["Ru", 2.449, 4.577, 25.671], ["Ru", 5.002, 3.96, 25.618], ["Ru", 7.639, 3.274, 25.638], ["Ru", 0.39, 2.563, 25.496], ["Ru", 3.15, 2.007, 25.771], ["Ru", 5.732, 1.33, 25.599], ["Ru", 8.345, 0.601, 25.556], ["Ru", 1.164, 0.004, 25.658], ["Ru", 3.68, 9.124, 25.653], ["Ru", 6.31, 8.46, 25.721], ["Ru", 8.92, 7.88, 25.596], ["Mo", 5.374, 0.043, 27.789], ["Mo", 7.881, 9.11, 28.143], ["Mo", 8.375, 4.245, 28.382], ["Si", 6.052, 9.07, 30.012], ["Si", 6.002, 4.226, 29.85], ["Si", 1.122, 9.097, 29.779], ["Si", 1.076, 4.257, 29.869], ["Mo", 7.198, 6.653, 29.907], ["Mo", 7.246, 1.775, 29.852], ["Mo", 2.301, 6.607, 29.983], ["Mo", 2.356, 1.912, 30.022], ["Mo", 4.763, 6.65, 29.984], ["Mo", 4.773, 1.829, 29.904], ["Mo", 9.621, 6.689, 29.891], ["Mo", 9.7, 1.754, 29.816], ["Mo", 3.556, 9.121, 30.762], ["Mo", 3.562, 4.269, 30.995], ["Mo", 8.465, 9.105, 30.906], ["Mo", 8.437, 4.231, 30.977], ["Si", 3.553, 6.706, 32.327], ["Si", 3.632, 1.784, 32.321], ["Si", 8.436, 6.695, 32.292], ["Si", 8.497, 1.786, 32.248], ["Mo", 6.072, 0.585, 32.293], ["Mo", 6.018, 5.453, 32.293], ["Mo", 1.196, 0.582, 32.264], ["Mo", 1.099, 5.466, 32.294], ["Mo", 5.984, 7.895, 32.321], ["Mo", 6.046, 3.024, 32.276], ["Mo", 1.104, 7.915, 32.283], ["Mo", 1.122, 3.035, 32.296], ["Mo", 3.517, 9.126, 33.364], ["Mo", 3.572, 4.243, 33.444], ["Mo", 8.405, 9.126, 33.412], ["Mo", 8.454, 4.237, 33.451], ["Mo", 2.681, 0.503, 27.875], ["Si", 8.596, 1.845, 27.528], ["Si", 8.357, 6.653, 27.534], ["Mo", 3.33, 7.593, 27.798], ["Mo", 1.315, 2.975, 27.638], ["Mo", 5.952, 2.79, 27.666], ["Mo", 3.682, 4.325, 28.178], ["Mo", 5.768, 5.878, 27.708], ["Mo", 1.171, 5.722, 27.666], ["Mo", 6.87, 5.611, 17.084], ["Mo", 4.236, 6.302, 16.73], ["Mo", 3.868, 1.406, 16.492], ["Si", 6.065, 6.341, 14.862], ["Si", 6.24, 1.425, 15.025], ["Si", 1.235, 6.314, 15.094], ["Si", 1.404, 1.394, 15.004], ["Mo", 4.919, 8.758, 14.966], ["Mo", 4.996, 3.876, 15.023], ["Mo", 0.054, 8.803, 14.891], ["Mo", 0.124, 3.74, 14.853], ["Mo", 7.353, 8.761, 14.89], ["Mo", 7.469, 3.822, 14.97], ["Mo", 2.496, 8.722, 14.982], ["Mo", 2.542, 3.897, 15.058], ["Mo", 8.562, 6.29, 14.112], ["Mo", 8.681, 1.382, 13.88], ["Mo", 3.653, 6.306, 13.968], ["Mo", 3.805, 1.42, 13.898], ["Si", 8.565, 8.705, 12.547], ["Si", 8.611, 3.867, 12.554], ["Si", 3.682, 8.716, 12.582], ["Si", 3.746, 3.866, 12.627], ["Mo", 6.171, 5.066, 12.582], ["Mo", 6.224, 0.198, 12.581], ["Mo", 1.284, 5.07, 12.61], ["Mo", 1.381, 0.185, 12.581], ["Mo", 6.133, 7.516, 12.554], ["Mo", 6.196, 2.627, 12.599], ["Mo", 1.252, 7.496, 12.591], ["Mo", 1.359, 2.616, 12.579], ["Mo", 8.6, 6.285, 11.511], ["Mo", 8.67, 1.409, 11.431], ["Mo", 3.712, 6.285, 11.462], ["Mo", 3.788, 1.414, 11.423], ["Mo", 9.563, 5.15, 17.001], ["Si", 3.646, 3.807, 17.346], ["Si", 3.759, 8.758, 17.339], ["Mo", 8.784, 7.818, 17.075], ["Mo", 1.167, 2.672, 17.237], ["Mo", 6.29, 2.863, 17.207], ["Mo", 8.558, 1.325, 16.697], ["Mo", 6.347, 9.532, 17.165], ["Mo", 1.183, 9.687, 17.209]]}, "run_times": ["r²SCAN relaxation of a bulk crystal, in our DFT code, 2 runs (8 atoms): 6 to 9 s each on 16 vCPUs (AMD EPYC, Intel Xeon).", "r²SCAN relaxation of a bulk crystal, in our DFT code (2 atoms): 7 s on 8 vCPUs (AMD EPYC).", "r²SCAN relaxation of the bulk crystals on their common plane lattice, in our DFT code (8 atoms): 121 s on 16 vCPUs (Intel Xeon).", "search for the stack's forms with the learned potentials PET-MAD-XS and PET-MAD, 4 runs (196 to 212 atoms): 1,281 to 1,483 s each on 16 vCPUs (AMD EPYC).", "r²SCAN relaxation of the stack, in our DFT code, 14 runs (196 to 212 atoms): 44 to 81 s each on one H100.", "search at one count of a lead's atoms with the learned potentials PET-MAD-XS and PET-MAD, 2 runs (200 to 212 atoms): 462 to 1,788 s each on 16 vCPUs (AMD EPYC).", "r²SCAN single point of a strained bulk crystal, in our DFT code, 2 runs (8 atoms): 107 to 138 s each on 16 vCPUs (AMD EPYC, Intel Xeon).", "r²SCAN single point, in our DFT code, 4 runs (136 to 212 atoms): 74 to 131 s each on one H100.", "r²SCAN relaxation of one of the parted halves, in our DFT code, 2 runs (68 to 136 atoms): 17 to 27 s each on one H100.", "PBEsol relaxation of a bulk crystal, in our DFT code, 2 runs (8 atoms): 8 to 16 s each on 16 vCPUs (AMD EPYC, Intel Xeon).", "PBEsol single point, in our DFT code, 3 runs (136 to 212 atoms): 49 to 78 s each on one H100.", "RPBE relaxation of a bulk crystal, in our DFT code, 2 runs (8 atoms): 9 to 31 s each on 16 vCPUs (AMD EPYC, Intel Xeon).", "RPBE single point, in our DFT code, 3 runs (136 to 212 atoms): 45 to 73 s each on one H100.", "r²SCAN single point, in our DFT code (68 atoms): 2,988 s on 16 vCPUs (Intel Xeon).", "PBEsol single point, in our DFT code (68 atoms): 573 s on 16 vCPUs (AMD EPYC).", "RPBE single point, in our DFT code (68 atoms): 1,155 s on 16 vCPUs (Intel Xeon).", "PBEsol single point of a strained bulk crystal, in our DFT code, 2 runs (8 atoms): 34 to 83 s each on 16 vCPUs (AMD EPYC, Intel Xeon).", "RPBE single point of a strained bulk crystal, in our DFT code, 2 runs (8 atoms): 45 to 47 s each on 16 vCPUs (AMD EPYC).", "r²SCAN transmission in our DFT code, 3 runs (380 to 396 atoms): 239 to 257 s each on one H100.", "PBEsol transmission in our DFT code, 2 runs (380 to 396 atoms): 193 to 200 s each on one H100.", "LAK transmission in our DFT code, 2 runs (380 to 396 atoms): 270 to 362 s each on one H100."]}